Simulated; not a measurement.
{"formula": "YbAs", "space_group": "Fm-3m", "property": "relaxed structure and ground state", "method": {"name": "r²SCAN+D4", "program": "dft", "in_general": "The crystal is relaxed with density functional theory in a plane-wave PAW code, using r²SCAN+D4, with spin. That is r²SCAN, a meta-GGA functional, with the D4 correction for dispersion forces. DFT starts from a learned potential's guess (PET-MAD or PET-OMat) where that lies near the starting structure, and from the starting structure too where the guess goes far. A few collinear magnetic orders are tried wherever a moment survives, and the relaxation keeps the starting symmetry unless such an order lowers it. All this is at 0 K, for perfectly ordered crystals, without zero-point energy, spin–orbit coupling or a Hubbard U. D4 adds an attraction between pairs of atoms, whose strength goes by their elements, their numbers of neighbours and their estimated charges, and a term for triples. For many elements the pairs' strength can change abruptly with the number of neighbours, which put steps of up to 40 meV per atom in the energies of their measured crystals as we scaled the cells. Such steps turned up with Be, Na, Mg, K, Ca, Cr, Mn, Fe, Co, Ni, Rb, Sr, Tc, Ru, Pd, In, Sn, Cs, Ba, Eu, Re, Os, Tl and Pb, though seldom with some of them. Smaller ones, of up to about 7 meV per atom, also turned up with some of the other elements, most often Mo and W.", "caveats": ["r²SCAN binds trivalent Yb too weakly, by about 0.6 eV for each Yb atom beyond its usual error, and divalent YbCl₂ by 0.4, in our tests against measurement. It also puts Yb's filled 4f levels too high, which narrows the gap of a compound of divalent Yb or closes it."]}, "notes": ["r²SCAN binds trivalent Yb too weakly, by about 0.6 eV for each Yb atom beyond its usual error, and divalent YbCl₂ by 0.4, in our tests against measurement. It also puts Yb's filled 4f levels too high, which narrows the gap of a compound of divalent Yb or closes it."], "values": {"volume_Å3_per_atom": 23.83, "density_g_per_cm3": 8.64, "formation_energy_eV_per_atom": -1.421, "band_gap_eV": 0.0, "magnetic_order": "antiferromagnetic", "net_spin_moment_μB_per_formula_unit": 0.0, "largest_atomic_spin_moment_μB": 0.47}, "structure": {"cell": {"a": 5.755}, "sites": [["Yb", "4a", 0, 0, 0], ["As", "4b", 0.5, 0.5, 0.5]], "relaxed_in": "r²SCAN+D4", "starting_structure": "a measured one from the Crystallography Open Database", "before_relaxation": {"space_group": "Fm-3m", "cell": {"a": 5.698}, "sites": [["Yb", "4a", 0, 0, 0], ["As", "4b", 0.5, 0.5, 0.5]]}}, "measured": ["Measured at an unlisted temperature: a = 5.698 Å (Wyckoff, Crystal Structures, volume 1, 1963; COD 9008770). The relaxed volume is 3.0% larger."], "notes_on_the_results": {"notes": ["Relaxed YbAs: space group Fm-3m, 2 atoms in the primitive cell, 23.83 Å³ per atom, 8.64 g/cm³", "Neighbours: Yb has 6 As at 2.88 Å [YbAs₆ octahedron]. As has 6 Yb at 2.88 Å.", "Formation energy: −1.421 eV per atom, from fcc Yb (space group Fm-3m) and grey As (space group R-3m).", "Magnetism: antiferromagnetic, with no net moment. Spins are opposed in 2/3 of the Yb–Yb pairs at 4.07 Å and in none at 5.76 Å. The spins form alternating (100) layers, 2.9 Å apart. The moments within atomic spheres, whose radii are about 0.4 of each atom's shortest bond and so grow with it, are Yb ±0.47 μB.", "This is the lowest state found from four collinear starts. On the structure relaxed from parallel spins, rougher runs with fewer k-points give the states these energies in meV per Yb, by the share of Yb–Yb pairs that are opposed: this order (2/3 at 4.07 Å), −21; half at 4.07 Å, −12.6; parallel (0.3 μB on Yb), 0; no moments, +4.1. With each relaxed and with the full k-points, this state lies 21 meV per Yb below parallel spins.", "Band gap (r²SCAN+D4): none, so it is a metal. The density of states at the Fermi level, averaged over about 0.1 eV, is 2.26 per eV per atom."]}, "run_times": {"this_calculation": ["r²SCAN+D4 single point, 6 runs: from 3 s (2 atoms, 11×11×11 k-mesh, light settings) to 24 s (4 atoms, 864 k-points, spin-polarised, light settings) on 4 vCPUs (AMD EPYC), summing to 66 s.", "r²SCAN+D4 relaxation, 2 runs (2 atoms, spin-polarised): 38 s (12×12×12 k-mesh, 5 steps) and 46 s (16×16×16 k-mesh, 4 steps) on 4 vCPUs (AMD EPYC).", "r²SCAN+D4 relaxation (4 atoms, 2,048 k-points, spin-polarised, 4 steps): 70 s on 16 vCPUs (AMD EPYC).", "r²SCAN+D4 single point with band energies, 2 runs (4 atoms, 2,048 k-points, bands at 205 k-points, spin-polarised): 1.8 to 2.3 min each on 16 vCPUs (AMD EPYC).", "Together these used 95 vCPU-minutes."]}}